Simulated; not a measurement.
{"formula": "Bi(SeO3)Cl", "space_group": "P2_12_12_1", "property": "electric field gradients and quadrupole couplings", "method": {"name": "r²SCAN", "program": "dft", "known_error": "In our tests on 74 crystals, 83 quadrupole couplings of various elements lay typically 10% from the measured ones, and within 25% four times in five, though small ones can be far off."}, "notes": ["The gradients are for atoms at rest. Vzz is the tensor's principal value of largest size. A coupling is the size of eQVzz/h, for the isotope's tabulated quadrupole moment Q (Stone, IAEA, INDC(NDS)-0833, 2021, and for Bi arXiv:2503.19488). A site's number counts its element's sites in the structure's order. The gradients are calculated with harder PAW data than usual, which can change the gradients at elements other than Bi by about a tenth.", "Spin–orbit coupling is left out, which can move the gradients at and beside Bi. In our tests it moved some heavy elements' by next to nothing, and Bi's in Bi₂Se₃ by over half.", "The remaining notes are on the crystal's structure and ground state.", "With spin–orbit coupling a gap in r²SCAN is usually too narrow, so it needn't be nearer the real one than the gap without."], "caution": "Some of these results are doubtful; see the notes after them.", "structure": {"cell": {"a": 6.537, "b": 7.998, "c": 8.651}, "sites": [["Bi", "4a", 0.0347, 0.1947, 0.3274], ["Se", "4a", 0.1546, 0.0935, 0.9494], ["Cl", "4a", 0.2477, 0.5175, 0.8553], ["O", "4a", 0.1174, 0.8887, 0.3531], ["O", "4a", 0.1693, 0.8789, 0.9653], ["O", "4a", 0.2346, 0.1549, 0.1286]], "relaxed_in": "r²SCAN", "starting_structure": "a calculated one from the Materials Project"}, "values": {"sites": {"Bi": {"Vzz_1e21_V_per_m2": -22.9, "asymmetry": 0.35, "Vzz_axis": "at 15° to its shortest bond (to O)", "isotope": "209Bi", "quadrupole_coupling_size_MHz": 234, "highest_NQR_line_MHz": 38.6}, "Se": {"Vzz_1e21_V_per_m2": -35.8, "asymmetry": 0.09}, "Cl": {"Vzz_1e21_V_per_m2": -7.59, "asymmetry": 0.9, "isotope": "35Cl", "quadrupole_coupling_size_MHz": 15.0, "highest_NQR_line_MHz": 8.44}, "O1": {"Vzz_1e21_V_per_m2": 13.7, "asymmetry": 0.39, "isotope": "17O", "quadrupole_coupling_size_MHz": 8.5, "highest_NQR_line_MHz": 2.48}, "O2": {"Vzz_1e21_V_per_m2": 13.0, "asymmetry": 0.5, "isotope": "17O", "quadrupole_coupling_size_MHz": 8.05, "highest_NQR_line_MHz": 2.31}, "O3": {"Vzz_1e21_V_per_m2": 13.6, "asymmetry": 0.54, "isotope": "17O", "quadrupole_coupling_size_MHz": 8.39, "highest_NQR_line_MHz": 2.4}}}, "ground_state": {"method": "r²SCAN", "program": "dft", "energy_above_hull_meV_per_atom": 0, "magnetic_order": "none"}, "notes_on_the_results": {"notes": ["By Löwdin's projections, Bi's p orbital along the axis of Vzz holds 0.55 electrons, and the two across it 0.53 each on average. These counts move charge from anions to cations, so they compare only between sites with like neighbours, and to about 0.03 electron. In our tests an imbalance of under 0.2 electron followed the gradient poorly.", "Where the asymmetry is near 1, Vzz's sign and axis say little.", "The remaining notes are on the crystal's structure and ground state.", "Without spin–orbit coupling, a wide gap in r²SCAN of an oxide of Bi is typically within about 10% of the measured edge of absorption."]}, "run_times": {"this_property": ["r²SCAN single point with electric field gradients (24 atoms, 96 k-points, 800 eV cutoff): 49 s on 16 vCPUs (AMD EPYC).", "r²SCAN single point (24 atoms, 96 k-points): 22 s on 16 vCPUs (AMD EPYC).", "Together these used 19 vCPU-minutes."]}}